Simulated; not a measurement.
{"step": "Al(CH2CHCH2)I2* → Al(CH2CHCH2)I* + I*", "face": "NiAl(100)", "about": "Part of a network of reactions for the thermal atomic layer deposition of NiAl on itself. The slab was cut from the crystal at rev-vdW-DF2's lattice (a = 2.881 Å), and is 8.6 Å thick, with its lowest 57% of atoms held and Al outermost. In rev-vdW-DF2 its surface energy is 26% above that of the lowest face that was tried, (110), at chemical potentials midway between those of the film's equilibria with its two neighbouring solids. In rev-vdW-DF2's tests of this slab with Cl, CO and an adatom, a finer k-mesh than the energies' moved an energy of adsorption by up to 0.02 eV (1.4%), a wider cell (where the site was the same) by 0.007 eV (0.4%), and more held layers by 0.03 eV (1.9%), where the percentages are of those energies' mean size.", "method": "Plane-wave PAW DFT in our DFT code. rev-vdW-DF2 made the structures and vibrations, from starts that learned potentials proposed, and r²SCAN+rVV10, optB88-vdW and RPBE are single points on those structures. optB88-vdW is close kin to rev-vdW-DF2, so their agreement shows little, and RPBE has no dispersion, so it binds large fragments too weakly. A star marks what is adsorbed. Each fragment is alone in its cell on a clean face, where a film that grows is crowded and rough. Energies are electronic, with no zero-point energy unless they say so. The slab is Al48Ni36, with its lowest 48 atoms held, in a cell of 1.00 nm² by 25 Å, with a dipole correction. Its k-mesh is 2×2 shifted for structures and 3×3 shifted for energies, which are extrapolated from a Gaussian smearing of 0.2 eV. Each energy had a search for lower electronic states. rev-vdW-DF2's also tested for a magnet, and the other methods have spin only where it found one. Wavenumbers are with the slab held still, so by the reduced mass the stretch of a bond to one of its atoms is too low, by up to about half where that atom is much the lighter. Reactants and products are each at their lowest found, and apart, from runs that aren't among those timed here. Free molecules and solids were relaxed in rev-vdW-DF2 too, in cells and meshes of their own, and each method has one cutoff for them and the slab. Atoms count as bonded within 1.22 times the sum of their covalent radii plus 0.1 Å, and hollows of different stacking aren't told apart.", "search": "The learned potential PET-MAD began 18 scans and 40 guesses with the bonds half made, and refined the lowest, which it also tried at 24 other places. Another learned potential climbed from 32 copies of the lowest tops. DFT tried 4 of the lowest paths, and a lower one may exist. Moves between sites and conformers are taken to be faster than the step. One calculator jumped between all these structures, which is the likely cause of any warning on its trajectory's energy.", "known_errors": ["Against 15 barriers of small molecules on Ru, Rh, Ir and NiAl, derived from measurements (three are those of functionals that match molecular beams, one of them RPBE), the mean absolute error was 0.41 eV (46% of the mean size) in rev-vdW-DF2, 0.50 (55%) in r²SCAN+rVV10, 0.35 (39%) in optB88-vdW and 0.16 (18%) in RPBE. On average rev-vdW-DF2 put the 7 from the gas 0.56 eV (77%) too low, the 5 splittings on the surface 0.29 eV (31%) too low and the 3 recombinations 0.28 eV (22%) too high. In rev-vdW-DF2, 29 differences between them of over 0.2 eV (0.87 on average) were 58% off, and 86% had the right sign. So rev-vdW-DF2 missed our pass mark (0.2 eV and 25%, with differences under 50% off and 85% right in sign). RPBE met it. Trends between faces are barely tested. No measured case had a halogen, a precursor or a large ligand, or was on Mo or a silicide.", "In all 26 whole reactions that were checked against tabulated enthalpies (of metal halides, carbonyls and RuO₄), all four methods put the way from the gaseous precursor to the film too far uphill, by a mean 1.6 to 1.9 eV a molecule (47% to 57% of the mean size). Their spread doesn't show this error, and how it's shared among the steps is unknown.", "A random 162 steps were searched again on PET-MAD alone, about three times as hard and from another seed. In rev-vdW-DF2 its top was over 0.1 eV lower (about 14% of a typical barrier) in 24, and that much higher in 11. Only 10 of the lower ones were converged saddles that lead to the products, and those were at most 0.5 eV lower.", "As a test of the program alone, VASP made r²SCAN+rVV10 single points on the same structures for 1099 steps of smaller fragments without spin. Its barriers differed from our DFT code's by a mean 0.004 eV (0.6% of their mean size), and by at most 0.03."], "outcome": "The top is a saddle that was converged on DFT's forces, with a negative curvature along its mode. DFT relaxations from its two sides gave the structures before and after it. Those could stop at 0.05 eV/Å, so either may be a shelf and no true minimum.", "top_above_the_reactants_eV": {"rev-vdW-DF2": 0.09, "r²SCAN+rVV10": 0.08, "optB88-vdW": 0.1, "RPBE": 0.11, "range": "0.03 eV, of values near zero (0.02 eV without RPBE)"}, "top_above_the_free_molecule_eV": {"rev-vdW-DF2": -3.67, "r²SCAN+rVV10": -3.86, "optB88-vdW": -3.73, "RPBE": -2.11, "range": "1.75 eV, 52% of their mean size (0.19 eV without RPBE)", "signs": "agree"}, "reaction_energy_eV": {"rev-vdW-DF2": -0.16, "r²SCAN+rVV10": -0.13, "optB88-vdW": -0.15, "RPBE": -0.22, "range": "0.09 eV, 55% of their mean size (0.03 eV without RPBE)", "signs": "agree"}, "rates": {"about": "By transition-state theory, at kT/h over the highest in free energy of the top and the two sides, with no tunnelling, diffusion or count of equivalent paths. Where two fragments meet, a constant is per site, and is to be multiplied by both coverages. The adsorbate's atoms vibrate harmonically on a rigid slab, with imaginary modes and those under 50 cm⁻¹ raised to that, which understates the entropy of what is loosely bound.", "°C": [200, 300, 400], "forward": {"rev-vdW-DF2_zero_point_change_to_the_top_eV": -0.01, "rev-vdW-DF2_prefactor_over_the_top_at_300_°C_per_s": "2.3e+12", "log10_rate_constant_per_s": {"rev-vdW-DF2": [11.5, 11.7, 11.8], "r²SCAN+rVV10": [11.6, 11.8, 11.9], "optB88-vdW": [11.4, 11.6, 11.7], "RPBE": [11.3, 11.5, 11.6], "range": [0.3, 0.3, 0.3], "range_without_RPBE": [0.2, 0.2, 0.2]}}, "backward": {"rev-vdW-DF2_zero_point_change_to_the_top_eV": -0.01, "rev-vdW-DF2_prefactor_over_the_top_at_300_°C_per_s": "2.4e+12", "log10_rate_constant_per_s": {"rev-vdW-DF2": [9.8, 10.3, 10.6], "r²SCAN+rVV10": [10.2, 10.6, 10.9], "optB88-vdW": [9.8, 10.3, 10.6], "RPBE": [9.0, 9.6, 10.0], "range": [1.2, 1.0, 0.9], "range_without_RPBE": [0.4, 0.3, 0.3]}}, "from_the_gas": {"about": "Of an ideal gas that is trapped at every collision, and then either leaves or takes this step, on 15 sites a nm².", "collisions_per_site_and_s_at_10_Pa": [4500.0, 4100.0, 3800.0], "log10_chance_per_collision": {"rev-vdW-DF2": [0.0, 0.0, 0.0], "r²SCAN+rVV10": [0.0, 0.0, 0.0], "optB88-vdW": [0.0, 0.0, 0.0], "RPBE": [0.0, 0.0, 0.0], "range": [0.0, 0.0, 0.0], "range_without_RPBE": [0.0, 0.0, 0.0]}}}, "in_rev-vdW-DF2": {"apart": {"Al(CH2CHCH2)I2*": "Al to 1 Al; C to 1 Al (×2); I to 1 Al (×2)", "Al(CH2CHCH2)I*": "Al to 2 Al; C to 1 Al (×2); I to 1 Al", "I*": "I to 2 Al"}, "along_the_path": {"before": {"eV_against_the_top_on_the_structures_mesh": -0.09, "parting_Al1–I11_Å": 2.87, "bonded": "Al to 1 Al; C to 1 Al (×2); I to 1 Al (×2)"}, "top": {"eV_against_the_top_on_the_structures_mesh": 0.0, "parting_Al1–I11_Å": 4.38, "bonded": "Al to 2 Al; C to 1 Al (×2); I to 1 Al (×2)"}, "after": {"eV_against_the_top_on_the_structures_mesh": -0.03, "parting_Al1–I11_Å": 5.08, "bonded": "Al to 2 Al; C to 1 Al (×2); I to 1 Al; I to 2 Al"}}, "at_the_top": {"bonds_to_the_slab_Å": {"Al1–Al(s)": [2.53, 3.08], "C5–Al(s)": [2.09], "C7–Al(s)": [2.02], "I10–Al(s)": [2.76], "I11–Al(s)": [2.64]}, "own_bonds_Å": {"Al1–C2": 1.96, "C2–C5": 1.54, "C5–C7": 1.54, "Al1–I10": 2.75}, "bader_charge_e": -2.59, "bader_charges_e": {"Al1": 0.87, "C2": -0.67, "C5": -0.61, "C7": -0.65, "I10": -0.76, "I11": -0.71}, "work_function_eV": {"clean": 4.22, "with_it": 4.26}, "largest_move_of_a_slab_atom_Å": 0.14, "wavenumbers_cm-1": "13i 28 31 50 83 89 115 136 148 174 215 257 332 389 536 589 622 639 832 912 971 990 1029 1097 1130 1202 1366 1373 2787 2856 2923 2926 2979", "structure_Å": "Al1 0.00 0.00 2.33; C2 1.64 -0.53 3.27; H3 1.57 -1.60 3.52; H4 1.93 0.02 4.18; C5 2.58 -0.27 2.08; H6 3.44 -0.98 2.14; C7 3.14 1.16 2.03; H8 2.34 1.87 2.32; H9 3.95 1.31 2.77; I10 -2.15 -1.67 2.75; I11 -3.32 2.84 2.58; Al(s) -0.34 0.93 0.00; Al(s) 2.02 -0.72 0.12; Al(s) 3.64 1.64 0.13; Al(s) -1.93 -1.54 -0.01; Al(s) -2.81 2.42 0.02"}}, "notes": ["No barrier was sought between the gas and its adsorbed state."], "run_times": ["a search for a fragment's poses with the learned potential PET-MAD (95 atoms): 819 s on 16 vCPUs (AMD EPYC).", "a search for a step's saddles with the learned potential PET-MAD (95 atoms): 861 s on 16 vCPUs (Intel Xeon).", "rev-vdW-DF2 search for a saddle and its ends in our DFT code, with the learned potential PET-MAD choosing the steps, 2 runs (95 atoms): 309 to 891 s each on 16 vCPUs (Intel Xeon).", "rev-vdW-DF2 relaxation of a slab in our DFT code (84 atoms): 53 s on 16 vCPUs (Intel Xeon).", "rev-vdW-DF2 single point on a slab in our DFT code, with a search for lower electronic states, 3 runs (84 to 95 atoms): 25 to 516 s each on 16 vCPUs (AMD EPYC, Intel Xeon).", "r²SCAN+rVV10 single point on a slab in our DFT code, with a search for lower electronic states, 2 runs (84 to 95 atoms): 153 to 214 s each on 16 vCPUs (Intel Xeon).", "optB88-vdW single point on a slab in our DFT code, with a search for lower electronic states, 2 runs (84 to 95 atoms): 37 to 50 s each on 16 vCPUs (AMD EPYC, Intel Xeon).", "RPBE single point on a slab in our DFT code, with a search for lower electronic states, 2 runs (84 to 95 atoms): 58 to 93 s each on 16 vCPUs (Intel Xeon).", "searches for saddles and their ends with a learned potential, and not DFT (95 atoms): 15 s on one shared H100.", "rev-vdW-DF2 force constants of an adsorbate by finite differences in our DFT code, 2 runs (95 atoms): 467 to 800 s each on 16 vCPUs (AMD EPYC)."]}